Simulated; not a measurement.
{"formula": "V4GaAlN2", "space_group": "P-6m2", "property": "magnetic moments under pressure", "method": {"name": "r²SCAN, from cells of slightly less and more volume with the shape and atoms relaxed, at 0 K", "program": "dft", "known_error": "In our tests of r²SCAN on three strongly magnetic metals, the net moment's fall with pressure was within 12% of the measured one in two of them, but three times too small in YFe₂, and in 29 crystals whose d ln m/d ln V was 1 or more, another meta-GGA found no magnetic order in half, and typically differed by a factor of two in the rest."}, "notes": ["The remaining notes are on the crystal's structure and ground state.", "r²SCAN can give a metal moments that are too large, or that the real one lacks, and can choose the wrong order."], "caution": "The crystal's structure or ground state is in some doubt; see the notes after the results.", "structure": {"cell": {"a": 2.862, "c": 13.137}, "sites": [["V", "2g", 0, 0, 0.3348], ["V", "2h", "1/3", "2/3", 0.1614], ["Ga", "1a", 0, 0, 0], ["Al", "1d", "1/3", "2/3", 0.5], ["N", "2i", "2/3", "1/3", 0.2478]], "relaxed_in": "r²SCAN", "starting_structure": "a calculated one, made by putting other elements into a structure from the Materials Project or the Crystallography Open Database and relaxing it with the learned potential PET-OMat"}, "values": {"log_moment_slope_with_log_volume": 5.65, "hydrostatic_bulk_modulus_GPa": 163}, "ground_state": {"method": "r²SCAN", "program": "dft", "energy_above_hull_meV_per_atom": 46, "magnetic_order": "antiferromagnetic"}, "notes_on_the_results": {"notes": ["With 2% less and more volume (steps of 0.02 in ln V), and the shape and atoms relaxed, in the same magnetic order, the pressure changes by +3.44 and −3.09 GPa, which is a bulk modulus of 163 GPa. Each 1% of volume changes a by 0.34% and c by 0.32%.", "The integral of the spin density's size, which is 0.52 μB per atom, changes by −11.45% when squeezed and by +11.16% when stretched, so d ln m/d ln V is 5.65.", "The remaining notes are on the crystal's structure and ground state.", "In its magnetic order, a distortion strains the crystal by up to 0.3%, which is averaged out in the structure that is given."]}, "run_times": {"this_property": ["r²SCAN relaxation in a fixed cell, 6 runs (16 atoms, 480 k-points, spin-polarised): from 40 s (2 steps) to 67 s (3 steps) on 16 vCPUs (AMD EPYC), summing to 5.6 min."]}}